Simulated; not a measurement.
{"formula": "InAlAs2", "space_group": "R3m", "property": "point defect", "of": {"defect": "interstitial Al"}, "method": {"name": "HSE06 supercell at one k-point, with the atoms held where r²SCAN+rVV10 left them after a search in PBEsol, and corrected for its size", "program": "VASP 6.6.1, with our DFT code for the band gap and the permittivities, and pydefect 0.10.1 for the correction", "known_error": "This sort of defect wasn't checked systematically, but donors' levels deeper than 0.1 eV were 0.3 eV from measured ones on average, and anion vacancies' 0.5 eV."}, "notes": ["Charges from +3 to +1 were calculated, in a supercell of 48 atoms whose images lie 11.0 Å apart. There, at one mean-value k-point, away from Γ, VASP relaxed seven defect structures with PBEsol, and then, with r²SCAN+rVV10, the best at each charge that the defect held. A relaxation stops, often at its first step in the second functional, once it is predicted to gain under 4 meV more in the first or 8 meV in the second, and that gain is counted. One that runs out of steps may have up to 50 meV left. The size correction (after Kumagai and Oba) uses a static permittivity of 12.2.", "Each charge's spin was chosen in PBEsol, at a k-point that splits degenerate levels, so a higher one may be the true one. Only its likeliest places were calculated, so a lower one may have been missed. Only the nearest neighbours are listed, so longer bonds may be left out.", "A shallow level's depth isn't the hybrid's own, since the model takes its mass and permittivity from the study in r²SCAN."], "caution": "Some of these results are doubtful; see the notes after them.", "values": {"host_band_gap_eV": 1.38, "stable_charges": [3, 2, 1, 0], "further_charges_may_be_stable": true, "transition_levels": [{"charges": "+3/+2", "above_valence_band_eV": 0.79, "below_conduction_band_eV": 0.59}, {"charges": "+2/+1", "above_valence_band_eV": 1.09, "below_conduction_band_eV": 0.3}, {"charges": "+1/0", "above_valence_band_eV": 1.38, "below_conduction_band_eV": 0.0, "kind": "shallow donor"}]}, "structure": {"cell": {"a": 4.149, "c": 20.368}, "sites": [["In", "3a", 0, 0, 0], ["Al", "3a", 0, 0, 0.4989], ["As", "3a", 0, 0, 0.1293], ["As", "3a", 0, 0, 0.6186]], "relaxed_in": "r²SCAN+rVV10", "starting_structure": "a guess, made by putting other elements into another crystal's structure, and relaxing or resizing it with learned potentials"}, "ground_state": {"method": "r²SCAN+rVV10", "program": "our DFT code", "energy_above_hull_meV_per_atom": 25, "magnetic_order": "none"}, "notes_on_the_results": {"notes": ["VASP then ran HSE06 on three of the defect's structures and on the perfect cell, with the atoms held. Those are the states that were stable in r²SCAN or might become so, and the hybrid hasn't tested any other charge. The valence-band top is the perfect cell's highest level, moved by r²SCAN's step from its k-point to the true top, and the gap of 1.4 eV is HSE06's by our DFT code.", "As the Fermi level rises through the gap, the defect's charge goes from +3 to +2, then +1, then 0. (+3/+2) lies 0.79 eV above the valence-band top and 0.59 eV below the conduction-band bottom. (+2/+1) lies 1.09 eV above the valence-band top and 0.30 eV below the conduction-band bottom. (+1/0) is shallow: no supercell had that charge, and a hydrogen-like model with a calculated band mass of 0.097 free-electron masses binds it by under 0.01 eV. No negative state was found to be stable in the gap.", "Counting from the valence-band top, the study from r²SCAN+rVV10's energies, in the same gap, has (+3/+2) at 0.74 eV; (+2/+1) at 1.06 eV; (+1/0) shallow, under 0.01 eV from the conduction-band bottom by a hydrogen-like model.", "At a charge of +3, it has 4 As at 2.46 to 2.50 Å. At a charge of +2, with one unpaired electron and 41% of the atoms' spin on one Al and one In, it has 4 As at 2.50 to 2.55 Å and 2 Al at 3.00 to 3.05 Å. At a charge of +1, it has 4 As at 2.53 to 2.58 Å, 3 Al at 2.93 to 3.03 Å and 2 In at 3.06 Å.", "No run was made at a charge of 0, so a deeper state there isn't ruled out. No run was made at a negative charge, since the search stops where PBEsol shows no level of the defect's own for more electrons, so such a state isn't ruled out.", "The remaining notes are on the crystal's structure and ground state.", "The crystal lies 25 meV per atom above another structure of this formula, one from Alexandria in space group I-42d.", "At its size, the gap in r²SCAN+rVV10 is typically 20 to 40% too narrow, by our tests, and can be under half the real one."]}, "run_times": {"this_property": ["Our DFT code, r²SCAN single point, 2 runs (4 atoms): 5 s (108 k-points) and 5 s (392 k-points) on 4 vCPUs (AMD EPYC).", "Our DFT code, r²SCAN single point with band energies, 3 runs (4 atoms): from 5 s (108 k-points, bands at 68 k-points) to 6 s (196 k-points, bands at 4 k-points) on 4 vCPUs (AMD EPYC), summing to 17 s.", "Our DFT code, HSE06 single point with band energies (4 atoms, 196 k-points, bands at 1 k-point): 26 s on 16 vCPUs (AMD EPYC).", "Our DFT code, r²SCAN DFPT Γ-point phonons, permittivity and Born charges with their ground state (4 atoms, 256 k-points, 1,372-point k-mesh for the density and further k-points of its own for the field's response): 38 s on 16 vCPUs (AMD EPYC).", "pydefect, finite-size charge corrections, 13 runs: 2 to 3 s each on 4 vCPUs (Intel Xeon), summing to 29 s.", "Its runs, timed or not, include those on the perfect crystal, and the semilocal search for the defect's structures."]}}